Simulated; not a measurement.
{"formula": "Al2O3", "space_group": "R-3c", "property": "point defect", "of": {"defect": "Fe on Al's site"}, "method": {"name": "HSE06 supercell at one k-point, with the atoms relaxed from where r²SCAN left them after a search in PBEsol, and corrected for its size, with r²SCAN's changes of energy in a larger supercell of 190 atoms", "program": "VASP 6.6.1, with our DFT code for the band gap and the permittivities, and pydefect 0.10.1 for the correction", "known_error": "Twelve levels of V to Ni in five semiconductors, none an oxide or halide, lay 0.2 eV too near the valence band on average and up to 0.75; those tests had no larger supercell and no relaxation in the hybrid. This method failed a later check on 3d metals on a host atom's site, though it would have passed without the cases in Ge. It missed 10 of 29 measured levels, and we allowed at most a fifth. With each missed one put at a band edge, it was off by 22% of the gap on average, and a guess of mid-gap by 22%. That leaves out 16 more, which it hadn't settled or hadn't been run for. Of the 14 in hosts other than Ge it missed 1, and was off by 9%, against that guess's 22%."}, "notes": ["Charges from +3 to −3 were calculated, in a supercell of 80 atoms whose images lie 9.5 Å apart. There, at one mean-value k-point, away from Γ, VASP relaxed 51 defect structures with PBEsol, and then, with r²SCAN, the best at each charge that the defect held. A relaxation stops, often at its first step in the second functional, once it is predicted to gain under 4 meV more in the first or 8 meV in the second, and that gain is counted. One that runs out of steps may have up to 50 meV left. The size correction (after Kumagai and Oba) uses a static permittivity of 9.3 to 11.3 by axis.", "VASP then relaxed the perfect cell and eight of the defect's structures in HSE06, on the same lattice. The perfect cell's atoms hardly moved. The valence-band top is the perfect cell's highest level, moved by r²SCAN's step from its k-point to the true top, and the gap of 8.1 eV is HSE06's by our DFT code.", "Only the nearest neighbours are listed, so longer bonds may be left out.", "The remaining notes are on the crystal's structure and ground state.", "The gap in r²SCAN is typically 20 to 30% too narrow, by our tests."], "caution": "Some of these results are doubtful; see the notes after them.", "structure": {"cell": {"a": 4.759, "c": 12.995}, "sites": [["Al", "12c", 0, 0, 0.1481], ["O", "18e", 0.3064, 0, 0.25]], "relaxed_in": "r²SCAN", "starting_structure": "a measured one from the Crystallography Open Database"}, "values": {"host_band_gap_eV": 8.09, "stable_charges": [2, 1, 0, -1, -2], "transition_levels": [{"charges": "+2/+1", "above_valence_band_eV": 0.42, "below_conduction_band_eV": 7.68}, {"charges": "+1/0", "above_valence_band_eV": 0.99, "below_conduction_band_eV": 7.1}, {"charges": "0/-1", "above_valence_band_eV": 4.14, "below_conduction_band_eV": 3.95}, {"charges": "-1/-2", "above_valence_band_eV": 7.59, "below_conduction_band_eV": 0.5}], "capture_of_a_carrier": {"charge_before": -1, "captures": "hole", "zero_phonon_line_eV": 4.14, "relaxation_energy_eV": 1.11, "mean_phonon_energy_meV": 90, "huang_rhys_factor": 12.3, "classical_barrier_to_nonradiative_capture_eV": 2.08, "emission_peak_if_radiative_eV": 3.03, "emission_width_at_300_K_eV": 0.77}}, "ground_state": {"method": "r²SCAN", "program": "our DFT code", "energy_above_hull_meV_per_atom": 0, "magnetic_order": "none"}, "notes_on_the_results": {"notes": ["With r²SCAN, VASP also relaxed the states that are stable or nearly so in a larger supercell, of 190 atoms whose images lie 12.7 Å apart, and corrected them likewise. That changed their energies by 0.00 eV at +2, −0.02 eV at +1, −0.01 eV at 0, −0.06 eV at −1 and −0.17 eV at −2. HSE06 wasn't run in that cell, and its energies at those charges are given the same changes. A still larger cell might move a level by up to as much again, either way.", "As the Fermi level rises through the gap, the defect's charge goes from +2 to +1, then 0, then −1, then −2. (+2/+1) lies 0.42 eV above the valence-band top and 7.68 eV below the conduction-band bottom. (+1/0) lies 0.99 eV above the valence-band top and 7.10 eV below the conduction-band bottom. (0/−1) lies 4.14 eV above the valence-band top and 3.95 eV below the conduction-band bottom. (−1/−2) lies 7.59 eV above the valence-band top and 0.50 eV below the conduction-band bottom.", "Counting from the valence-band top, the study from r²SCAN's energies, in the same gap, has (+2/+1) at 1.19 eV; (+1/0) at 1.88 eV; (0/−1) at 4.58 eV; (−1/−2) at 7.48 eV.", "At a charge of −1, with four unpaired electrons and 94% of the atoms' spin on one Fe, it has 6 O at 1.94 to 2.16 Å, where Al had 6 O at 1.86 to 1.97 Å. At a charge of −2, with three unpaired electrons and 96% of the atoms' spin on one Fe, it has 6 O at 2.01 to 2.28 Å, where Al had 6 O at 1.86 to 1.97 Å. At a charge of 0, with five unpaired electrons and 87% of the atoms' spin on one Fe, it has 6 O at 1.91 to 2.08 Å, where Al had 6 O at 1.86 to 1.97 Å. At a charge of +1, with two unpaired electrons and 94% of the atoms' spin on one Fe, it has 6 O at 1.85 to 1.92 Å, where Al had 6 O at 1.86 to 1.97 Å. At a charge of +2, with three unpaired electrons and 87% of the atoms' spin on one Fe, it has 6 O at 1.81 to 1.91 Å, where Al had 6 O at 1.86 to 1.97 Å.", "The defect's own relaxation in HSE06 gained 0.14 eV at +3, 0.01 eV at +2, 0.01 eV at +1, 0.01 eV at 0, 0.00 eV at −1, 0.00 eV at −2 and 0.01 eV at −3.", "At a charge of −1 the defect can capture a hole from the valence-band top, which frees 4.14 eV. The atoms then move, by 0.9 amu^½ Å in mass-weighted distance, and give 1.11 eV to phonons, so the emission peaks at 3.03 eV. Of that relaxation, 0.51 eV is the correction for the cell's size, mostly for the ions' polarisation beyond it. The motion and its forces are only those within the cell. By the forces that set off that motion, the phonons' mean energy is 90 meV, and so the Huang–Rhys factor is 12. That makes the band 0.74 eV wide at half its height in the cold, and 0.77 eV at 300 K. The two states' parabolas cross 2.1 eV up, which is the classical barrier to capture without light. Any error in HSE06's gap passes into these energies. Stiff modes rule the phonons' mean energy, so the Huang–Rhys factor is a lower bound. This isn't the light of a transition within Fe's own d or f shells, which wasn't calculated. In our one test, HSE06 put the emission of C in GaN 0.6 eV too low.", "At a charge of +1 and −3 at least one starting structure didn't settle, or rearranged the whole cell, and is left out. Where Fe has a partly filled d or f shell, its levels are less sure, since its starting structures and spins come from semilocal functionals, and a hybrid too can misplace such a shell.", "HSE06 often makes so wide a gap too narrow, by a few tenths of an eV or, in the widest, by over 2 eV, so levels may lie further from one edge or both than is given, and one just inside the true gap may be missed.", "The functionals r²SCAN and HSE06 agree that this defect can turn positive (a donor level) or negative (an acceptor level), and that it is stable at a charge of +2, +1, 0, −1 and −2. A level counts here however deep it is, and needn't dope the crystal. Of the levels that can be compared, (+1/0) differs most: r²SCAN and HSE06 put it 23% and 12% of the way up their gaps, and differ by 11% of the gap. These results aren't independent: the hybrid starts from r²SCAN's structures and spins and tries no other charge, and r²SCAN takes HSE06's band edges. The defect wasn't calculated in DD-RSH-CAM.", "Across a series of dopants on Al's site in this crystal, r²SCAN, HSE06 and DD-RSH-CAM agree on the trend of the levels that all three give as values. Among 5 dopants, 13 pairs of those levels have the same charges and lie at least 5% of the gap apart in some functional, and all three put 13 of these pairs in the same order. That leaves out any level that one of them doesn't settle, on which they may agree less. On whether a dopant can turn positive, negative, both or neither anywhere in the gap, they agree for 6 of the 6 whose stable charges all three give."]}, "run_times": {"this_property": ["Our DFT code, r²SCAN single point (10 atoms, 100 k-points): 6 s on 4 vCPUs (Intel Xeon).", "Our DFT code, HSE06 single point with band energies (10 atoms, 4×4×4 k-mesh, bands at 1 k-point): 9 s on 16 vCPUs (AMD EPYC).", "Our DFT code, r²SCAN single point with band energies (10 atoms, 6×6×6 k-mesh, bands at 4 k-points): 5 s on 4 vCPUs (Intel Xeon).", "Our DFT code, r²SCAN DFPT Γ-point phonons, permittivity and Born charges with their ground state (10 atoms, 100 k-points, further k-points of its own for the field's response): 9 s on 16 vCPUs (AMD EPYC).", "pydefect, finite-size charge corrections, 67 runs: 2 to 4 s each on 4 vCPUs, summing to 2.5 min.", "Its runs, timed or not, include those on the perfect crystal, and the semilocal search for the defect's structures."]}}